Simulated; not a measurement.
{"property": "capture of carriers at a defect's level", "host": "germanium", "formula": "Ge", "space_group": "Fd-3m", "defect": "In on a site of Ge next to a vacancy of Ge", "symbol": "In_Ge–v_Ge", "level": "(0/-1)", "series": ["Capture at the levels of In_Ge–v_Ge in germanium", "Capture at the (0/-1) level of In_Ge in germanium, alone and with a neighbouring defect", "Capture at the (0/-1) level of v_Ge in germanium, alone and with a neighbouring defect"], "method": "Every value is calculated by DFT, and not measured, in our plane-wave PAW DFT code. Each is under its method's name: the screened hybrid HSE06; DD-r²SCAN, which is r²SCAN with a share of 1/ε∞ = 0.065 of unscreened exact exchange; the middle-range hybrid HISS; or plain r²SCAN, whose gap is too narrow. The cell has 216 sites, on the measured lattice (at 298 K, doi:10.1107/S0021889875010965), with a shifted 2×2×2 k-mesh and smooth cutoffs centred on 360 eV (HSE06 and HISS) and 390 eV (DD-r²SCAN and r²SCAN). The defect's runs and the band edges take large frozen cores for Ge. Each charge's start came from a search of many sites, shapes and spins in r²SCAN and HSE06, on an earlier build. HSE06 relaxed those starts. To find two states that a downhill path joins, one charge's structure is then given the other charge and relaxed. Each method relaxed both states at those spins, and followed each along the line through the minima, with closed shells kept unpolarised. Lower electronic states were searched for at both minima's structures, and not at the other points. The points take a looser SCF tolerance than the default, which moved a test's energy by under 0.2 meV. Where the carrier leaves its orbital on the defect, the difference of the two curves is extended as a straight line. Levels have Kumagai and Oba's correction (Phys. Rev. B 89, 195205), and count from that method's own band edges. Cross-sections follow Alkauskas, Yan and Van de Walle (Phys. Rev. B 90, 075202), on each method's anharmonic curves. All take HSE06's electron–phonon coupling with the bands within 26 meV of the edge, uncorrected for the cell's charge, and a point charge's Sommerfeld factor at HSE06's harmonic mean mass. That analysis is by our own code. There is no spin–orbit coupling, dispersion term, vibrational entropy or narrowing of the gap by vibrations.", "lab_check": {"result": "This kind missed most of the marks that were set before it was compared with measurements. Only its levels passed. The figures are HSE06's, mostly for Si, Ge and GaN, and no gate oxide or silicon nitride was checked.", "levels": "Passed in HSE06 and DD-r²SCAN, and missed in the other two. 55 of 57 were found, and missed by 0.13 eV on average (10% of the gap), and by up to 0.67. DD-r²SCAN's missed by 0.13, HISS's by 0.18 and r²SCAN's by 0.28. Differences within a host missed by 0.14 eV, which is 90% of their mean size, though those over 0.2 eV had the right sign in 93% of pairs. The only three in oxides (Ga₂O₃ and ZnO) were all about 0.4 eV too shallow (34 to 71% of their depth). HSE06's gaps of GaN and AlN are 8% too narrow, and the other hybrids' 5 to 16% too wide. Oxides' gaps may be further off.", "relaxation_energies": "Missed. 20 were too large by 0.17 eV on average (53% of the measured mean), as an offset and not a factor, and the other hybrids' were larger still. In GaN about 0.07 eV of that comes from how the measured ones are defined. Changes within a host were good to 28%, and those over 0.1 eV had the right sign in 96% of pairs. Ten phonon energies were 37% too low, largely as they leave out the ions beyond the cell.", "light": "Missed. All 16 energies were too low, by 0.45 eV on average (17%; DD-r²SCAN's missed by 12% and HISS's by 11%) and by up to 1.3 in ZnO, though changes over 0.2 eV within a host all had the right sign. Ten widths in GaN were within 11% on average, but their order was unreliable.", "cross_sections": "Missed badly. 30 of 44 got a value. The 16 that release under three times their relaxation energy were off by a median factor of 10, and by up to 10⁵. The other 14 were off by a median factor of about 6,000, and by up to 10¹⁰ or more, nearly all too low, as were all 7 at attractive centres.", "barriers": "Missed. The cross-sections' own had a value for only 11, which missed by 0.02 eV on average, or as much as their size. Of the 16 classical barriers on the curves, 8 were under 0.1 eV, and the rest were 0.12 to 2.3 eV. So a high barrier or a small cross-section here doesn't show that the real capture is slow."}, "known_error": "A random sample, of 69 levels of 25 defects, was repeated in HSE06 in a cell about twice as large, at one k-point. In gaps over 2 eV the levels moved by 0.3% of the gap on average, the relaxation energies by 1.5% of their mean and the barriers by 5% of theirs. In narrower gaps those were 1.3%, 7% and 27%, the last mostly in a few cases. Cross-sections typically moved under twofold, but at worst by over 10⁵ (in Ge). By the later, fuller set of those repeats, about one in nine distances between the minima, and one in seven Huang–Rhys factors, moved by 10% or more. Searching 26 crossings in all coordinates changed their barriers by about 20% of their mean, and lowered 5 by over 0.1 eV. In a small cell, VASP's HSE06 repeated 172 sums of the two relaxation energies to 0.3% of their mean in the wider gaps, and to 0.5% in the narrower. In one more it ended in another electronic state, and was 55% higher. A barrier that rests on an extended curve is rough. Searching 61 defects again, with three times the random moves, found a lower state at 7 of their 183 stable charges (4%).", "definitions": "Q is the mass-weighted distance along the straight line from the higher charge's minimum (x = 0) to the lower's (x = 1). A charge's relaxation energy is its energy at the other's structure above its own minimum. Its phonon energy is from the cell's curvature along Q about that minimum, and its Huang–Rhys factor counts the phonons in its relaxation. A barrier on the curves is the least classical energy at which the two states meet, with the carrier at its band's edge. Tunnelling or a crossing off the line can make a real activation energy far lower, and a repulsive centre's field adds to it. Marcus's is (released − λ)²/4λ, for the mean relaxation energy λ, where the two are within twofold. A capture is inverted if it releases more than the final charge's relaxation energy. Light's energies are vertical ones, between the level and that band's edge. They're given where they lie in the gap and both charges keep the carrier on the defect, and don't show that it glows. A width is at half height, for a Gaussian. It takes one vibration along the line for all those in the cell, and so is narrower than they would give wherever soft and stiff ones both take part. A cross-section is for direct capture by many phonons alone, into one final structure, and is the coefficient over √(3kT/m), with the density-of-states mass. It leaves out capture through excited or hydrogen-like states, other vibrations, Auger capture and light, so a real one can be far larger. The carrier is taken to be in its band, though many oxides trap holes by themselves. A host's atom between the sites, with an empty site beside it, has sometimes just swung aside by about 1 Å, with its bonds whole. A small v is a vacancy.", "notes_with_values_in_HSE06_unless_they_name_another_method": ["Some of these results are doubtful; see the notes after them."], "band_gap_eV": {"HSE06": 0.79, "DD-r²SCAN": 0.7, "HISS": 1.06, "r²SCAN": 0.45}, "level_above_valence_band_eV": {"HSE06": 0.13, "HISS": 0.26}, "distance_between_the_minima_u½Å": {"HSE06": 0.82, "HISS": 0.9}, "longest_move_of_an_atom_Å": {"HSE06": 0.03, "HISS": 0.03}, "states": [{"charge": 0, "net_spin_μB": 1, "structure_in_HSE06": "One In lies between the sites, with 6 Ge at 2.88 to 2.89 Å. A 4-fold site of Ge is empty, 1.23 Å from the In. A 4-fold site of Ge is empty, 1.22 Å from the In. The two empty sites are 2.45 Å apart.", "relaxation_energy_eV": {"HSE06": 0.02, "HISS": 0.03}, "phonon_energy_meV": {"HSE06": 16, "HISS": 17}, "Huang_Rhys_factor": {"HSE06": 1.4, "HISS": 1.7}}, {"charge": -1, "net_spin_μB": 0, "structure_in_HSE06": "One In lies between the sites, with 6 Ge at 2.85 to 2.87 Å. A 4-fold site of Ge is empty, 1.23 Å from the In. A 4-fold site of Ge is empty, 1.22 Å from the In. The two empty sites are 2.45 Å apart.", "relaxation_energy_eV": {"HSE06": 0.02, "HISS": 0.03}, "phonon_energy_meV": {"HSE06": 17, "HISS": 17}, "Huang_Rhys_factor": {"HSE06": 1.3, "HISS": 1.7}}], "electron_capture": {"reaction": "In_Ge–v_Ge(0) + e⁻ → In_Ge–v_Ge(-1)", "centre": "neutral", "energy_released_eV": {"HSE06": 0.66, "HISS": 0.8}, "barrier_on_the_curves_eV": {"HSE06": "over 2.5", "HISS": "over 2.5"}, "Marcus's_barrier_eV": {"HSE06": "over 2.5", "HISS": "over 2.5"}, "emitted_light_eV": {"HSE06": 0.64, "HISS": 0.77}, "its_width_at_0_K_eV": {"HSE06": 0.05, "HISS": 0.05}, "absorbed_light_that_frees_the_carrier_eV": {"HSE06": 0.68, "HISS": 0.83}, "doubts_on_the_cross_section": "In HSE06 the capture releases over three times its relaxation energy, where one vibration gives far too little, and other routes usually take over. The coupling along the line is very weak, as it is where symmetry forbids it, so other vibrations, or a band just past the edge, may carry the capture.", "direct_multiphonon_cross_section_at_300_K_cm²": {"HSE06": "under 1e-24", "HISS": "under 1e-24"}, "in_HSE06": {"coupling_eV_per_u½Å": 0.0001, "coupling_taken_at": "In_Ge–v_Ge(-1)", "Sommerfeld_factor_at_300_K": 1.0}}, "hole_capture": {"reaction": "In_Ge–v_Ge(-1) + h⁺ → In_Ge–v_Ge(0)", "centre": "attractive", "energy_released_eV": {"HSE06": 0.13, "HISS": 0.26}, "barrier_rests_on_an_extended_curve_in": "HSE06 and HISS", "barrier_on_the_curves_eV": {"HSE06": 0.2, "HISS": 0.6}, "Marcus's_barrier_eV": {"HSE06": 0.13, "HISS": 0.47}, "emitted_light_eV": {"HSE06": 0.11, "HISS": 0.23}, "its_width_at_0_K_eV": {"HSE06": 0.04, "HISS": 0.05}, "absorbed_light_that_frees_the_carrier_eV": {"HSE06": 0.15, "HISS": 0.29}, "doubts_on_the_cross_section": "In HSE06 the capture releases over three times its relaxation energy, where one vibration gives far too little, and other routes usually take over. An attractive centre often captures much faster through its hydrogen-like states.", "direct_multiphonon_cross_section_at_300_K_cm²": {"HSE06": 2e-15, "HISS": 5.8e-19}, "its_range_among_the_hybrids_in_decades": 3.5, "in_HSE06": {"coupling_eV_per_u½Å": 0.019, "coupling_taken_at": "In_Ge–v_Ge(0)", "Sommerfeld_factor_at_300_K": 3.2, "coefficient_at_300_K_cm³_per_s": 3.8e-08, "cross_section_cm²": {"150 K": 7.7e-16, "450 K": 3.8e-15}, "its_activation_energy_near_300_K_eV": 0.04}}, "agreement_between_methods": {"the_level_lies": {"in the gap's lower half": "HSE06 and HISS"}, "the_lower_barrier_on_the_curves_is": {"the hole's": "HSE06 and HISS"}, "the_electron's_capture_is": {"inverted": "HSE06 and HISS"}, "the_hole's_capture_is": {"inverted": "HSE06 and HISS"}, "range_of_λ_among_the_hybrids_as_percent_of_its_mean": 24}, "atoms_in_HSE06": {"orbital_that_takes_the_carrier": "By Löwdin's projections at x = 0.5 and one k-point, which can make like atoms differ, it has 15% on Ge3 (mostly p) and 15% on Ge4 (mostly p), and 24% on the half of the atoms that is furthest from the defect.", "bonds_and_near_distances_that_change_most_Å_from_0_to_-1": ["Ge4–Ge6 3.804 → 3.767", "Ge5–Ge3 3.801 → 3.767", "Ge6–Ge2 3.805 → 3.772", "Ge1–In1 2.880 → 2.849", "Ge2–In1 2.878 → 2.848", "Ge5–In1 2.888 → 2.867", "Ge3–In1 2.884 → 2.863", "Ge4–In1 2.882 → 2.863", "Ge6–In1 2.885 → 2.867"], "shortest_distances_between_a_vacancy's_neighbours_Å": ["Ge–In 2.88 → 2.85 (4.00 in the perfect crystal)", "Ge–In 2.88 → 2.86 (4.00 in the perfect crystal)", "Ge–In 2.89 → 2.87 (4.00 in the perfect crystal)", "Ge–Ge 3.80 → 3.77 (4.00 in the perfect crystal)", "Ge–Ge 3.80 → 3.77 (4.00 in the perfect crystal)", "Ge–Ge 3.80 → 3.77 (4.00 in the perfect crystal)"], "columns": "atom | place at x = 0, in Å from the defect's middle | move to x = 1, in Å | moments at x = 0 and 1, in μB", "nearest_atoms": ["In1 | 0.00 0.00 0.00 | 0.00 0.00 0.00 | 0.02 0.00", "Ge1 | -1.97 -0.71 1.97 | 0.02 0.01 -0.02 | 0.09 0.00", "Ge2 | 1.97 0.71 -1.97 | -0.02 -0.01 0.02 | 0.09 0.00", "Ge3 | -1.97 1.98 -0.71 | 0.02 -0.01 0.01 | 0.07 0.00", "Ge4 | 1.97 -1.98 0.72 | -0.02 0.01 -0.01 | 0.07 0.00", "Ge5 | 0.71 1.98 1.98 | -0.01 -0.01 -0.02 | 0.06 0.00", "Ge6 | -0.72 -1.98 -1.98 | 0.01 0.01 0.02 | 0.06 0.00"]}, "curves_in_HSE06": {"columns": "x | Q in u½Å | the cell's energy in eV above its own minimum, of In_Ge–v_Ge(0) | of In_Ge–v_Ge(-1). Brackets mark a point that the curve leaves out, as one charge's electrons are changing their state there or before it, and a dash one that wasn't obtained.", "points": ["-11.13 | -9.15 | 2.588 | 3.116", "-8.14 | -6.70 | 1.396 | 1.784", "-5.36 | -4.41 | 0.604 | 0.865", "-2.51 | -2.06 | 0.130 | 0.264", "0.00 | 0.00 | 0.000 | 0.023", "0.25 | 0.21 | 0.001 | 0.013", "0.50 | 0.41 | 0.006 | 0.006", "0.75 | 0.62 | 0.012 | 0.001", "1.00 | 0.82 | 0.022 | 0.000", "3.44 | 2.83 | 0.260 | 0.143", "5.98 | 4.92 | (0.766) | 0.608", "8.51 | 6.99 | – | 1.410", "11.10 | 9.12 | – | 2.613"]}, "host_crystal": {"primitive_cell_Å": ["0.0000 2.8289 -2.8289", "-2.8285 -2.8288 0.0000", "0.0000 2.8289 2.8289"], "supercell_matrix": [[3, 6, 3], [3, 0, 3], [3, 0, -3]], "nearest_image_Å": 17, "means_over_directions_in_HSE06": {"optical_permittivity": 15.36, "static_permittivity": 15.4}, "masses_of_one_band_and_valley_in_HSE06": {"electron": {"density_of_states": 0.21, "harmonic_mean": 0.12}, "hole": {"density_of_states": 0.39, "harmonic_mean": 0.077}}}, "notes_on_the_results": {"notes_with_values_in_HSE06_unless_they_name_another_method": ["In In_Ge–v_Ge(0), In has left its site.", "At its own structure In_Ge–v_Ge(0) has a lower electronic state than the one whose values are given: by 0.04 eV in HSE06 (net spin 0.5 μB).", "In In_Ge–v_Ge(-1), In has left its site.", "In the search for starts In_Ge–v_Ge(-1) had another spin within 0.1 eV, so its spin is undecided.", "In HSE06 part of the carrier's orbital lies far from the defect's middle, so its values may depend on the cell's size.", "In DD-r²SCAN and r²SCAN a carrier spread over the cell on relaxing, so there are no values."]}, "run_times": ["HSE06 relaxation and search for lower electronic states in our DFT code, 3 runs (215 atoms): 69 to 103 s each on one H100.", "HSE06 in our DFT code: both charges' relaxations, the points of both curves, and the searches for lower electronic states (215 atoms): 505 s on one H100.", "HSE06 relaxation of the perfect supercell, and band edges in the primitive cell, in our DFT code (216 atoms): 15 s on one H100.", "HSE06 electron–phonon couplings with the band edges in our DFT code (215 atoms): 315 s on one H100.", "DD-r²SCAN in our DFT code: both charges' relaxations, the points of both curves, and the searches for lower electronic states (215 atoms): 645 s on one H100.", "DD-r²SCAN relaxation of the perfect supercell, and band edges in the primitive cell, in our DFT code (216 atoms): 21 s on one H200.", "HISS in our DFT code: both charges' relaxations, the points of both curves, and the searches for lower electronic states (215 atoms): 523 s on one H100.", "HISS relaxation of the perfect supercell, and band edges in the primitive cell, in our DFT code (216 atoms): 36 s on one H200.", "r²SCAN in our DFT code: both charges' relaxations, the points of both curves, and the searches for lower electronic states (215 atoms): 3,387 s on 32 vCPUs (AMD EPYC 9755).", "r²SCAN relaxation of the perfect supercell, and band edges in the primitive cell, in our DFT code (216 atoms): 46 s on 32 vCPUs (AMD EPYC)."]}